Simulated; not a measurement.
{"formula": "Na3Mn2PuSe6", "space_group": "C2/m", "property": "Bader charges", "method": {"name": "r²SCAN, with Bader's analysis of the density", "program": "our DFT code", "known_error": "In our tests on over 100 crystals, our DFT code's and VASP's mean charges of an element differed by 0.01 e in the median, and by about 0.3 e at most, in perchlorates, where our DFT code's match a calculation with all the electrons."}, "notes": ["A Bader charge is not an oxidation state: in a salt it's usually smaller, and in an alloy it also counts how the atoms share the space.", "Our own script averages the atoms' charges, and gives any maximum of the density on a bond between two like atoms of a non-metal or metalloid to those atoms.", "Electrons between the atoms, as in an electride, count as an atom's unless the density has a maximum there.", "The values leave out spin–orbit coupling.", "The remaining notes are on the crystal's structure and ground state.", "A partly filled 5f shell has several states in r²SCAN, and a calculation can end in one that is up to 0.1 eV per atom above the lowest, with another gap and another ranking of the magnetic orders.", "r²SCAN puts the filled 5f levels of plutonium too high and the empty ones too low, which can close a gap, and then makes its magnetic order unreliable.", "Without a U, r²SCAN can turn an insulating sulfide or selenide with moments into a metal, as r²SCAN did GaV₄S₈ in our tests, though most such metals had no gap in HSE06 either.", "r²SCAN can give a metal moments that are too large, or that the real one lacks, and can choose the wrong order."], "caution": "The crystal's structure or ground state is in some doubt; see the notes after the results.", "structure": {"cell": {"a": 6.734, "b": 11.974, "c": 7.287, "beta": 107.98}, "sites": [["Na", "2a", 0, 0, 0], ["Na", "4g", 0, 0.3364, 0], ["Mn", "4h", 0, 0.1654, 0.5], ["Pu", "2d", 0, 0.5, 0.5], ["Se", "4i", 0.2271, 0, 0.7224], ["Se", "8j", 0.2526, 0.3251, 0.716]], "relaxed_in": "r²SCAN", "starting_structure": "a calculated one from the Alexandria database"}, "values": {"mean_charges_e": {"Na": 0.85, "Mn": 1.22, "Pu": 1.81, "Se": -1.13}, "mean_basin_volumes_Å3": {"Na": 9.6, "Mn": 12.1, "Pu": 20.0, "Se": 34.4}}, "ground_state": {"method": "r²SCAN", "program": "our DFT code", "energy_above_hull_meV_per_atom": 13, "magnetic_order": "ferromagnetic"}, "notes_on_the_results": {"notes": ["The remaining notes are on the crystal's structure and ground state.", "The ground state's moments on plutonium are the spins alone, without the orbital moments that spin–orbit coupling brings. The real moments on plutonium, and their order, may be quite different, or they may vanish."]}, "run_times": {"this_property": ["Our DFT code, r²SCAN single point with Bader charges (12 atoms, 360 k-points, spin-polarised): 65 s on 16 vCPUs (AMD EPYC)."]}}